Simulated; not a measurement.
{"formula": "ScCrF6", "space_group": "Fm-3m", "property": "band gap", "method": {"name": "HSE06, without phonons or spin–orbit coupling", "program": "dft", "known_error": "In our tests on 44 magnetic insulators of 3d metals, HSE06 missed the measured gap, mostly an edge of absorption, by 0.7 eV on average, and was usually too wide."}, "notes": ["Whether the gap is direct is judged in the zone of the magnetic cell, which is twice as large as the crystal's primitive cell and folds its bands.", "Excitations within a partly filled d shell can absorb light far below this gap.", "The remaining notes are on the crystal's structure and ground state.", "r²SCAN+U can choose the wrong magnetic order, or give one to a crystal that really has none."], "caution": "The crystal's structure or ground state is in some doubt; see the notes after the results.", "values": {"band_gap_eV": 5.54, "gap_type": "indirect", "least_direct_gap_eV": 5.6, "sizes_of_the_largest_moments_within_atomic_spheres_μB": {"Cr": 2.43}}, "structure": {"cell": {"a": 7.832}, "sites": [["Sc", "4a", 0, 0, 0], ["Cr", "4b", 0.5, 0.5, 0.5], ["F", "24e", 0.2567, 0, 0]], "relaxed_in": "r²SCAN+U (U = 1 eV on Cr)", "starting_structure": "a calculated one, made by putting other elements into a structure from the Materials Project or the Crystallography Open Database and relaxing it with the learned potential PET-OMat"}, "ground_state": {"method": "r²SCAN+U", "program": "dft", "energy_above_hull_meV_per_atom": 7, "band_gap_eV": 3.76, "magnetic_order": "antiferromagnetic"}, "notes_on_the_results": {"notes": ["The remaining notes are on the crystal's structure and ground state.", "The crystal lies 7 meV per atom above another structure of this formula, one from our own calculations in space group R-3."]}, "run_times": {"this_property": ["HSE06 single point with band energies (16 atoms, 32 k-points, bands at 1 k-point, spin-polarised): 22 s on 16 vCPUs (AMD EPYC)."]}}